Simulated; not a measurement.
{"formula": "PdZn3Al12", "space_group": "P4/mmm", "property": "electric field gradients and quadrupole couplings", "method": {"name": "r²SCAN", "program": "dft", "known_error": "In our tests on 74 crystals, 83 quadrupole couplings of various elements lay typically 10% from the measured ones, and within 25% four times in five, though small ones can be far off."}, "caution": "Some of these results are doubtful; see the notes after them.", "values": {"sites": null}, "structure": {"cell": {"a": 3.972, "c": 15.751}, "sites": [["Pd", "1a", 0, 0, 0], ["Zn", "1b", 0, 0, 0.5], ["Zn", "2g", 0, 0, 0.2505], ["Al", "1c", 0.5, 0.5, 0], ["Al", "1d", 0.5, 0.5, 0.5], ["Al", "2h", 0.5, 0.5, 0.2473], ["Al", "4i", 0, 0.5, 0.1216], ["Al", "4i", 0, 0.5, 0.3752]], "relaxed_in": "r²SCAN", "starting_structure": "a calculated one from the Alexandria database"}, "ground_state": {"method": "r²SCAN", "program": "dft", "energy_above_hull_meV_per_atom": 68, "magnetic_order": "none"}, "notes_on_the_results": {"notes": ["The gradients are for atoms at rest. Vzz is the tensor's principal value of largest size, in 10²¹ V/m², and η its asymmetry. C_Q is the size of eQVzz/h, for ²⁷Al, which has spin 5/2 and Q = +146.6 mb (Stone, IAEA, INDC(NDS)-0833, 2021). A site's number counts its element's sites in the structure's order. None is given as a value, since a gradient at Al didn't settle.", "The gradient at Al1 didn't settle, since its Vzz of about −0.37 changes by 0.14 on a coarser mesh of k-points.", "At Al2, Vzz = −0.83 along c and η = 0, so ²⁷Al has C_Q = 2.93 MHz and its highest NQR line at 0.878 MHz. A coarser mesh of k-points changes it by 9%.", "At Al3, Vzz = −0.40 along c and η = 0, so ²⁷Al has C_Q = 1.43 MHz and its highest NQR line at 0.430 MHz.", "At Al4, Vzz = −0.33 at right angles to c and η = 0.30, so ²⁷Al has C_Q = 1.17 MHz and its highest NQR line at 0.346 MHz.", "At Al5, Vzz = −0.52 at right angles to c and η = 0.02, so ²⁷Al has C_Q = 1.85 MHz and its highest NQR line at 0.556 MHz.", "By Löwdin's projections, Al2's p orbital along the axis of Vzz holds 0.71 electrons, and the two across it 0.82 each on average; Al3's p orbital along the axis of Vzz holds 0.68 electrons, and the two across it 0.81 each on average; Al5's p orbital along the axis of Vzz holds 0.69 electrons, and the two across it 0.81 each on average. These counts move charge from anions to cations, so they compare only between sites with like neighbours, and to about 0.03 electron. In our tests an imbalance of under 0.2 electron followed the gradient poorly.", "Vzz at other sites: Pd −0.28, Zn1 −0.26, Zn2 +0.41. Vzz at Pd and Zn1 is unsure, since it changes much with the k-points.", "At another element's site that isn't called unsure, a coarser mesh of k-points may change the gradient by up to a quarter, or by 0.04 × 10²¹ V/m² where it is small."]}, "run_times": {"this_property": ["r²SCAN single point with electric field gradients (16 atoms, 768 k-points): 13 s on 16 vCPUs (AMD EPYC).", "r²SCAN single point with electric field gradients (16 atoms, 392 k-points): 24 s on 4 vCPUs (AMD EPYC).", "r²SCAN single point (16 atoms, 864 k-points): 13 s on 16 vCPUs (AMD EPYC).", "Together these used 8.5 vCPU-minutes."]}}